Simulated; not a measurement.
{"formula": "Bi2SnS4", "space_group": "C2/m", "property": "effective masses", "method": {"name": "r²SCAN+rVV10 without spin–orbit coupling or phonons, as the bare bands' conductivity masses, averaged over each edge's carriers at 300 K", "program": "The DFT code and BoltzTraP2 26.3.1", "known_error": "In our tests on two lead chalcogenides, of whose gaps spin–orbit coupling takes much, masses without it were about four times the measured ones or more."}, "notes": ["A carrier's mass is the harmonic mean over directions.", "The distance to the next band is the least at one k-point, among the states within 0.1 eV of the edge.", "Coordinates of k are in the reciprocal axes of the conventional cell.", "The remaining notes are on the crystal's structure and ground state.", "The ground state's two gaps alone don't show whether spin–orbit coupling has inverted the bands.", "Without spin–orbit coupling, the gap in r²SCAN+rVV10 of a compound of Pb, Bi or Po can be far wider than the real one, as it is in PbTe and Bi₂Te₃.", "With spin–orbit coupling a gap in r²SCAN+rVV10 is usually too narrow, unless the bands are inverted, so it needn't be nearer the real one than the gap without."], "caution": "Some of these results are doubtful; see the notes after them.", "values": {"electron_mass_mₑ": 0.32, "electron_masses_by_direction_mₑ": {"along b": 0.2, "at 6° from the normal to the ab plane": 0.32, "at 6° from a": 0.75}, "electron_density_of_states_mass_mₑ": 0.41, "effective_density_of_conduction_states_at_300_K_per_cm3": 6.7e+18, "conduction_bottom_at": "Γ", "distance_to_the_next_conduction_band_eV": 0.16, "hole_mass_mₑ": 0.57, "hole_masses_by_direction_mₑ": {"normal to the ab plane": 0.48, "along b": 0.5, "along a": 0.87}, "hole_density_of_states_mass_mₑ": 1.4, "effective_density_of_valence_states_at_300_K_per_cm3": 4.1e+19, "valence_top_at": "near k = (0.9, 0, −0.39)", "distance_to_the_next_valence_band_eV": 0.03}, "structure": {"cell": {"a": 13.392, "b": 3.996, "c": 14.952, "beta": 116.84}, "sites": [["Bi", "4i", 0.2103, 0, 0.3654], ["Bi", "4i", 0.3456, 0, 0.145], ["Sn", "2a", 0, 0, 0], ["Sn", "2c", 0, 0, 0.5], ["S", "4i", -0.0005, 0, 0.8117], ["S", "4i", 0.1905, 0, 0.6931], ["S", "4i", 0.3308, 0, 0.9591], ["S", "4i", 0.389, 0, 0.5583]], "relaxed_in": "r²SCAN+rVV10", "starting_structure": "a calculated one from the Open Quantum Materials Database"}, "ground_state": {"method": "r²SCAN+rVV10", "program": "dft", "energy_above_hull_meV_per_atom": 45, "magnetic_order": "none"}, "notes_on_the_results": {"notes": ["Spin–orbit coupling, which is left out, takes much of HSE06's gap, so the real masses may be far from these, and even several times lighter.", "Spin–orbit coupling may invert these bands, which would make these masses false.", "The remaining notes are on the crystal's structure and ground state.", "Another structure of this formula, one built by analogy with a form of PbBi₂S₄, in space group Pnma, lies 23 meV per atom below the crystal."]}, "run_times": {"this_property": ["r²SCAN+rVV10 single point with band energies, 7 runs (14 atoms, 100 k-points): from 7 s (bands at 1 k-point) to 31 s (bands at 320 k-points) on 16 vCPUs (AMD EPYC), summing to 2.2 min.", "BoltzTraP2, band interpolation and Boltzmann transport (14 atoms, 4 bands, 650 irreducible k-points): 32 s on 4 vCPUs (AMD EPYC).", "Together these used 38 vCPU-minutes."]}}